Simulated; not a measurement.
{"formula": "CaLaZn4", "space_group": "F-43m", "property": "plasma frequency and Fermi velocity", "method": {"name": "r²SCAN", "program": "The DFT code and BoltzTraP2 26.3.1", "known_error": "In our tests on 28 metals, its plasma frequencies missed the measured ones by 13% in the median and were mostly too high, most of all in the magnets Fe and FeSn, at 1.7 and 2.6 times the measured."}, "notes": ["BoltzTraP2 interpolated the bands from 165 irreducible k-points. The sums over the Fermi surface are at 300 K, without spin–orbit coupling. The plasma frequency is Drude's, unscreened. All electrons are taken to have one mean free path λ, which isn't calculated. Correlations that make electrons heavier are left out."], "caution": "The crystal's structure or ground state is in some doubt; see the notes after the results.", "structure": {"cell": {"a": 7.873}, "sites": [["Ca", "4a", 0, 0, 0], ["La", "4c", 0.25, 0.25, 0.25], ["Zn", "16e", 0.6244, 0.6244, 0.6244]], "relaxed_in": "r²SCAN", "starting_structure": "a calculated one from the Alexandria database"}, "values": {"plasma_frequency_eV": 4.27, "rms_fermi_velocity_1e5_m_per_s": 5.73, "resistivity_times_mean_free_path_1e-16_ohm_m2": 15.8}, "ground_state": {"method": "r²SCAN", "program": "dft", "energy_above_hull_meV_per_atom": 52, "magnetic_order": "none"}, "notes_on_the_results": {"notes": ["On their own k-mesh, these sums have 0.43 states per eV and atom at the Fermi level.", "The remaining notes are on the crystal's structure and ground state.", "Another structure of this formula, one from OQMD in space group Imm2, lies 52 meV per atom below the crystal."]}, "run_times": {"this_property": ["r²SCAN single point with band energies, 3 runs (6 atoms, 7×7×7 k-mesh): from 9 s (bands at 35 k-points) to 15 s (bands at 165 k-points) on 4 vCPUs (Intel Xeon), summing to 38 s.", "r²SCAN single point with band energies, 2 runs (6 atoms, 7×7×7 k-mesh, bands at 320 k-points): 7 s each on 16 vCPUs (AMD EPYC).", "BoltzTraP2, band interpolation and Boltzmann transport, 3 runs (6 atoms): from 6 s (5 bands, 35 irreducible k-points) to 9 s (6 bands, 72 irreducible k-points) on 4 vCPUs (AMD EPYC), summing to 23 s.", "Together these used 7.8 vCPU-minutes."]}}